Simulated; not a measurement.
{"material": "amorphous Sn₈₀In₂₀ oxide", "nominal_atomic_percent": {"In": 6.9, "O": 65.52, "Sn": 27.59}, "how_its_cells_were_made": "The learned potential PET-MAD-S 1.6 cooled 6 melts of about 100 atoms (starting temperature 3300 to 3700 K) at 72 to 230 K/ps, with its pressure corrected to DFT's, to 45% of their starting temperature, and then to 300 K in a few ps. VASP, in r²SCAN+rVV10 without spin, then relaxed each glass's atoms and volume at 0 K. Springs kept the hot anions from pairing. So fast a quench leaves more disorder than a real glass has, and the composition may really crystallise or unmix.", "cell": "Number 1 of 6. One cell's values scatter about the glass's.", "atoms_in_the_cell": {"In": 6, "O": 63, "Sn": 27}, "structure": {"method": "A learned potential's quench, last relaxed in r²SCAN+rVV10 by our DFT code.", "cubic_cell_side_angstrom": 10.576, "positions_angstrom": {"In": [[0.31, 8.05, 7.25], [2.35, 5.1, 5.56], [3.92, 7.03, 2.26], [8.97, 3.6, 5.13], [2.37, 10.22, 9.12], [9.5, 6.8, 4.32]], "O": [[8.53, 5.04, 9.55], [9.45, 0.92, 0.13], [2.25, 4.55, 8.88], [7.0, 2.88, 5.5], [6.18, 10.3, 2.06], [1.82, 2.06, 10.32], [1.55, 0.83, 5.35], [0.43, 9.87, 3.16], [8.56, 7.14, 6.46], [2.52, 1.34, 7.75], [3.9, 3.58, 5.96], [5.26, 1.4, 6.91], [8.69, 9.99, 6.25], [0.23, 5.12, 4.69], [8.38, 8.43, 3.35], [6.09, 4.77, 8.64], [0.31, 4.52, 0.79], [6.32, 3.03, 2.77], [1.3, 6.17, 7.03], [8.79, 0.98, 3.03], [7.96, 6.46, 1.41], [4.05, 6.93, 8.55], [7.97, 9.56, 0.49], [6.24, 4.67, 0.58], [0.87, 2.34, 2.15], [10.13, 8.09, 0.56], [5.51, 8.13, 3.41], [1.57, 8.31, 8.99], [9.25, 8.49, 8.55], [3.68, 2.73, 1.46], [9.2, 4.62, 6.93], [6.51, 1.54, 10.48], [5.43, 7.6, 0.81], [3.18, 10.3, 2.8], [6.81, 0.06, 4.78], [9.16, 3.97, 3.1], [3.93, 9.97, 5.32], [10.52, 8.5, 5.16], [6.32, 5.33, 6.31], [2.39, 7.31, 0.85], [8.44, 3.05, 0.85], [0.25, 6.14, 9.32], [7.0, 10.49, 8.16], [1.13, 3.4, 6.48], [10.35, 2.84, 8.8], [9.44, 1.74, 5.99], [4.72, 2.72, 8.99], [1.27, 10.06, 0.6], [3.91, 6.66, 5.54], [7.57, 5.84, 4.03], [5.05, 5.46, 3.2], [4.29, 9.68, 8.26], [4.26, 1.73, 4.11], [5.98, 8.16, 6.25], [0.31, 10.56, 8.39], [2.31, 7.85, 3.43], [2.57, 4.42, 3.5], [0.04, 6.46, 2.4], [7.31, 2.64, 8.01], [3.83, 0.39, 10.47], [6.91, 7.27, 8.78], [2.15, 8.79, 6.49], [3.79, 5.36, 0.13]], "Sn": [[0.54, 1.58, 7.16], [0.38, 4.58, 7.95], [7.42, 1.11, 6.43], [7.59, 8.71, 7.41], [5.85, 6.61, 4.84], [3.44, 1.46, 5.96], [1.91, 9.51, 4.6], [2.47, 1.0, 1.43], [9.13, 10.04, 4.25], [0.62, 4.36, 2.82], [9.66, 6.14, 0.37], [5.13, 10.39, 3.74], [2.3, 6.53, 9.53], [5.49, 6.25, 9.91], [7.03, 8.36, 1.82], [3.31, 3.44, 10.15], [4.42, 3.49, 3.17], [7.38, 4.64, 2.32], [10.48, 2.6, 0.27], [1.03, 8.36, 1.89], [7.74, 0.93, 1.37], [7.78, 5.74, 7.72], [7.18, 3.4, 9.86], [4.04, 8.24, 6.9], [5.28, 0.71, 9.04], [9.85, 9.71, 10.0], [5.65, 3.51, 6.98]]}}, "density": {"method": "The volume that VASP's r²SCAN+rVV10 gave after the learned potential's quench.", "known_error": "It was 4% from the measured density (root mean square) in 45 oxide glasses and dense films.", "g_per_cm3": 6.88}, "thermal_conductivity": {"method": "Calculated by the harmonic theory of Allen and Feldman, in r²SCAN+rVV10 without spin, by our plane-wave PAW DFT code. That relaxed the cell's atoms again at its volume, to 0.003 eV/Å, and found its force constants by perturbation theory, at 500 eV and Γ. They were interpolated to 4×4×4 wavevectors, with the long-ranged forces of the Born charges. A mode's diffusivity sums its couplings to the others by the heat flux, and we gave that sum's delta function a Gaussian's standard deviation of 1.2 meV, which is four spacings of the lower half of the modes. The modes have Bose–Einstein statistics, and the structure is frozen at every temperature. Anharmonicity, the long free paths of sound waves, any electrons' heat and a film's interfaces are left out.", "known_error": "It usually reads low, and it failed its check on films. For about 55 bulk oxide glasses at room temperature, it gave a median 0.8 of the measured value, and 0.65 to 1.1 for eight in ten. About a quarter of those were measured as diffusivities, which we multiplied by our own heat capacities. For 19 oxide and nitride films the median was 0.8 too, but that range was 0.5 to 1.6, and it predicted the changes between one laboratory's films no better than assuming none. In–Zn and In–Ga–Zn oxides read 0.45 to 0.75, and no oxide of Hf or Zr could be checked. Other temperatures are nearly unchecked, and the cold values can be much lower still, as Si₃N₄'s was at 100 K.", "at_300_k_w_per_m_k": 0.882, "along_x_y_and_z_at_300_k_w_per_m_k": [0.924, 0.872, 0.849], "by_temperature_w_per_m_k": {"100 K": 0.445, "150 K": 0.612, "200 K": 0.734, "250 K": 0.82, "300 K": 0.882, "400 K": 0.957, "500 K": 0.998, "600 K": 1.02}}, "dielectric_response": {"method": "Perturbation theory in r²SCAN+rVV10 by our DFT code, on a shifted 2×2×2 mesh, with the ions' part from the harmonic modes at Γ. One soft mode can dominate that part in a cell.", "known_error": "These weren't themselves checked against measurements. In 356 oxide cells both constants were a median 2% above those of a method in VASP, whose static constant erred by about 25% against measured oxides. That one was 1.6 to 1.8 times too high for five of nine films with much La or Zr, and only 0.4 to 0.6 of the four highest measured constants, those of Nb₂O₅, SrTa₂O₆, LaLuO₃ and a bismuth borate.", "electronic_dielectric_constant": 4.49, "static_dielectric_constant": 15.2, "mean_born_charges_e": {"In": 3.44, "O": -2.13, "Sn": 4.19}}, "notes_on_the_results": {"remarks": ["1 of the 6 melts showed Bragg peaks at first, and ended amorphous only when cooled again, faster."]}, "run_times": ["r²SCAN+rVV10 relaxation, perturbation theory with a field and Allen–Feldman sums in our DFT code (96 atoms): 600 s on 16 vCPUs (AMD EPYC)."]}